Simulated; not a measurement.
{"formula": "CsMnInCl6", "space_group": "P312", "property": "magnetic ordering temperature, exchange couplings and magnons", "method": {"name": "r²SCAN+U+rVV10 (U = 1.7 eV on Mn) fit to collinear orders' energies, with a classical Monte Carlo", "program": "The DFT code and UppASD 6.0.2", "known_error": "On oxides and fluorides with a U it was mostly too low, and came within a quarter of the measured ordering temperature for 7 of 9 in our first test but only 1 of 11 in a second, where it gave 0.1 to 2 times the measured one, and it was far too high for a ferromagnetic iodide."}, "notes": ["These values belong to the calculated collinear order, which may well not be the real one, and another order would have others.", "The couplings are from the energies of collinear orders, with the relaxed crystal held. 10 runs were made, in cells of up to 36 atoms. The k-meshes have 12 to 32 points.", "The model leaves out anisotropy, which can hold a collinear order against a small gain.", "The Curie–Weiss temperature is much rougher than an ordering temperature, and can have the wrong sign where couplings compete.", "A coupling's neighbours are the number of such pairs that an atom of its first site has, on average.", "With the same couplings, quantum spins S would have mean-field and Curie–Weiss temperatures (S + 1)/S times as large as these classical ones.", "With a U the couplings and magnons may still be too strong. Classical spins order too low, which can hide that in the temperature.", "The remaining notes are on the crystal's structure and ground state.", "In our tests on five chlorides and bromides, the gap in r²SCAN with a U was up to 1.5 eV too narrow.", "r²SCAN+U+rVV10 can choose the wrong magnetic order, or give one to a crystal that really has none."], "caution": "Some of these results are doubtful; see the notes after them.", "structure": {"cell": {"a": 6.547, "c": 7.763}, "sites": [["Cs", "1a", 0, 0, 0], ["Mn", "1d", "1/3", "2/3", 0.5], ["In", "1f", "2/3", "1/3", 0.5], ["Cl", "6l", -0.0014, 0.3679, 0.687]], "relaxed_in": "r²SCAN+U+rVV10 (U = 1.7 eV on Mn)", "starting_structure": "a calculated one from the Alexandria database"}, "values": {"curie_temperature_K": null, "mean_field_temperature_K": null, "curie_weiss_temperature_K": -1.5, "model_keeps_the_order": false, "magnon_bandwidth_meV": null, "mean_spins_with_what_they_induce_μB": {"Mn": 5.0}, "chief_couplings": [{"pair": "Mn–Mn", "distance_Å": 6.55, "neighbours": 6, "J_meV": -0.06}, {"pair": "Mn–Mn", "distance_Å": 7.76, "neighbours": 2, "J_meV": 0.0}]}, "ground_state": {"method": "r²SCAN+U+rVV10", "program": "dft", "energy_above_hull_meV_per_atom": 28, "magnetic_order": "ferromagnetic", "kind_of_order_is_decided_in_this_method": false}, "notes_on_the_results": {"notes": ["They are fitted to E = −Σ J e·e over pairs of unit vectors, so a positive J favours parallel spins. There are 2 couplings, out to 7.8 Å, which take in those of longer bonds. The fit misses the energies by 0.00 meV per spin, where those energies span 0.26 meV per spin. One of the orders lies 0.25 meV per spin below the calculated order.", "All of one atom's couplings add up to: Mn −0.38 meV.", "Cooled in UppASD, the model ends in a spiral with a period of about 8.3 Å, 0.28 meV per spin below this order. In that state the Mn–Mn pairs at 6.55 Å that are parallel in this order have a mean cosine of −0.50, and the Mn–Mn pairs at 7.76 Å that are parallel in this order have a mean cosine of −1.00.", "In a classical Monte Carlo (UppASD) the cooled state orders at 0.31 K, against 0.75 K in mean field. Since that state isn't the collinear order that was calculated, neither of its temperatures is given as a value.", "The remaining notes are on the crystal's structure and ground state.", "The magnetic order is undecided, since the lowest states are too close to rank with confidence.", "The gap depends on the order: in r²SCAN+U+rVV10 and on the same k-points, another state, with opposed spins and no net moment, has a gap that is 0.10 eV wider."]}, "run_times": {"this_property": ["r²SCAN+U+rVV10 single point, 10 runs (spin-polarised): from 6 s (18 atoms, 24 k-points) to 35 s (36 atoms, 12 k-points) on 16 vCPUs, summing to 2.6 min.", "UppASD, classical Heisenberg Monte Carlo temperature scan with the model's ground state (1 spin and 4 couplings per cell, supercells of some thousands of spins): 19 s on 16 vCPUs (Intel Xeon).", "Together these used 47 vCPU-minutes."]}}